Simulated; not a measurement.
{"formula": "MgIn2F4", "space_group": "C2/c", "property": "dielectric response", "method": {"name": "r²SCAN perturbation theory, at 0 K", "program": "dft", "known_error": "In our tests against measurements, in r²SCAN, electronic permittivities of main-group and closed-shell compounds were typically 4% too high (65 crystals), and static ones under 20 were 4% off (85, mostly measured at room temperature)."}, "notes": ["The indices and the reflectance, at normal incidence, hold well below the gap and above the vibrations, and the polarisability is by Clausius and Mossotti's relation. A single permittivity is a mean over directions, and the single index and the reflectance follow from the mean electronic permittivity. The principal indices are listed lowest first, and the birefringence is their spread.", "Tensors have x along a and y in the plane of a and b, and a Born tensor is that of the atom at its site's listed position, with a row for each direction of the field. An element's sites are numbered in the structure's order.", "The listed frequencies are harmonic, at Γ and transverse, with each degenerate set given once. Stability away from Γ wasn't calculated.", "The remaining notes are on the crystal's structure and ground state.", "The gap of a halide in r²SCAN is typically 25 to 35% too narrow, by our tests."], "caution": "Some of these results are doubtful; see the notes after them.", "values": {"static_permittivity": 16.1, "electronic_permittivity": 4.5, "ionic_permittivity": 11.6, "refractive_index": 2.12, "principal_refractive_indices": [1.969, 2.062, 2.318], "birefringence": 0.349, "reflectance_below_the_gap": 0.129, "electronic_polarisability_Å3_per_formula_unit": 15.0, "static_permittivity_tensor": [[14.0, 0, 1.4], [0, 19.0, 0], [1.4, 0, 15.2]], "electronic_permittivity_tensor": [[4.85, 0, -0.56], [0, 3.88, 0], [-0.56, 0, 4.78]], "born_charges_e": [{"site": "Mg", "mean": 2.38, "tensor": [[2.7, 0, 0], [0, 2.32, 0], [-0.12, 0, 2.13]]}, {"site": "In", "mean": 1.91, "tensor": [[1.81, -0.7, 0.37], [-0.31, 2.05, -0.07], [0.2, 0.18, 1.87]]}, {"site": "F1", "mean": -1.45, "tensor": [[-1.36, 0.02, 0.04], [-0.26, -1.89, -0.16], [0.05, -0.25, -1.08]]}, {"site": "F2", "mean": -1.65, "tensor": [[-1.79, 0.45, -0.41], [0.34, -1.32, 0.65], [-0.19, 0.64, -1.85]]}], "infrared_active_frequencies_cm-1": [48, 58, 82, 103, 105, 114, 154, 194, 211, 216, 252, 263, 296, 301, 367, 399, 401, 421], "permittivity_that_each_adds": [1.73, 0.84, 0.01, 0.89, 1.54, 2.43, 1.03, 0.17, 1.11, 0.01, 0.05, 0.35, 0.12, 0.13, 0.36, 0.17, 0.36, 0.26], "other_optical_frequencies_cm-1": [43, 60, 64, 82, 115, 116, 119, 148, 161, 195, 201, 236, 249, 265, 277, 300, 339, 386, 404, 414, 444], "highest_polar_longitudinal_frequency_cm-1": 479}, "structure": {"cell": {"a": 10.373, "b": 8.504, "c": 5.287, "beta": 93.5}, "sites": [["Mg", "4e", 0, 0.0866, 0.25], ["In", "8f", 0.1584, 0.3557, 0.7373], ["F", "8f", 0.0975, 0.0869, 0.5864], ["F", "8f", 0.1333, 0.2325, 0.1263]], "relaxed_in": "r²SCAN", "starting_structure": "a calculated one from the Alexandria database"}, "ground_state": {"method": "r²SCAN", "program": "dft", "energy_above_hull_meV_per_atom": 63, "magnetic_order": "none"}, "notes_on_the_results": {"notes": ["The k-mesh may be coarse for the vibrations. It wasn't refined further, since a small error in their forces would change the static permittivity by under 4%.", "Of the 11.6 that the ions add to the mean permittivity, 2.43 comes from the vibration at 114 cm⁻¹ (kinetic energy 61% F and 31% In), 1.73 from that at 48 cm⁻¹ (92% In) and 1.54 from that at 105 cm⁻¹ (52% F, 29% In and 19% Mg). The polar vibrations' mean frequency, weighted by what each adds and taken over inverse squares, is 87 cm⁻¹.", "The lowest optical vibration's kinetic energy is 95% In, and the highest one's 80% Mg and 19% F.", "The structure's symmetry forbids piezoelectricity.", "The remaining notes are on the crystal's structure and ground state.", "The crystal's relaxation began in space group P-1 with 14 atoms in the primitive cell, and ended within 0.03 Å of the higher symmetry of space group C2/c."]}, "run_times": {"this_property": ["r²SCAN DFPT Γ-point phonons, permittivity and Born charges with their ground state (14 atoms, 64 k-points, further k-points of its own for the field's response): 2.2 min on 16 vCPUs (Intel Xeon)."]}}